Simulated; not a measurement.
{"material": "amorphous Zn₀.₈Ba₀.₂O₁ on 4H-SiC", "family": "amorphous insulators on GaN and silicon carbide", "design": {"channel": "4H-SiC", "host": "Zn", "guest": "Ba", "share": 0.2, "nitrogen": 0}, "what": "one periodic stack of amorphous Zn₀.₈Ba₀.₂O₁ and 4H-SiC(0001), with two interfaces", "formula": "Ba12Zn48C120H24O72Si120", "method": "Quenched from the melt with the learned potential PET-MAD, and partly relaxed in r²SCAN with the channel's inner planes held. The barriers use this stack's line-up, HSE06 edges for the channel, and dielectric-dependent PBE0 edges for the vibrating glass. The channel is two mirrored halves, whose backs are capped with hydrogen and face each other across a gap.", "check_against_measurements": {"summary": "Barriers for holes were compared with 18 photoemission values from three groups, mostly of simple oxides on GaN. A change of insulator within one group's values was 0.63 eV off, against 1.03 eV for predicting no change, but among the metal oxides alone it was hardly better than predicting no change. Barriers for electrons failed the same check (1.6 eV off, no better than no change), and oxynitrides, the interface's own dipole and the other properties are unchecked.", "properties": {"barrier for holes": {"bar": "missed, with an error in a change of 0.63 eV, where 0.5 was allowed and predicting no change gives 1.03", "least_change_taken_as_resolved": "0.65 eV"}}, "failed": {"barrier for electrons": "an error in a change of 1.63 eV, against a bar of 0.50 and 1.60 for predicting no change"}}, "known_limit": "Against 12 measured cases on GaN and SiC, ten of this method's conduction edges were within about 0.8 eV, as often high as low. MgO's was about 3 eV too low, and that of an oxide of Al and Ti 1.5 eV too high. So a change in the barrier for electrons between insulators was no better than predicting none.", "caveats": ["By our own rule, a cell is partly crystallised if its cations' strongest Bragg peak is over half a perfect crystal's. Glassy ones have 0.15 to 0.4 of it, and some lie between.", "The hybrid's gaps of these glasses can miss those of real films by about 2 eV either way. Silica's is 9.9 eV against a measured 8.9 (Afanas'ev and Stesmans, 2000), and MgO's barriers on GaN are 2.3 eV for holes and 0.1 for electrons, against a measured 1.2 and 2.8 (Supardan and colleagues, 2019)."], "quench_ps": 13.8, "partly_crystallised": false, "strongest_bragg_peak_of_the_cations": 0.232, "barriers_ev": {"electrons": -1.743, "holes": 2.187}, "r2scan_gap_at_one_k_point_ev": 1.018, "largest_force_left_ev_angstrom": 0.44, "structure_from_learned_potential": {"lattice_angstrom": [[9.228, 5.328, 0.0], [-9.228, 5.328, 0.0], [0.0, 0.0, 49.583]], "sites_fractional": [["Si", 0.9971, 0.5001, 0.5531], ["Si", 0.1661, 0.8355, 0.5528], ["Si", 0.0017, 0.0039, 0.5536], ["Si", 0.1685, 0.3382, 0.5537], ["Si", 0.3348, 0.6739, 0.5509], ["Si", 0.3324, 0.1695, 0.5531], ["Si", 0.5038, 0.5034, 0.5528], ["Si", 0.6668, 0.837, 0.5528], ["Si", 0.501, 0.0038, 0.5515], ["Si", 0.6671, 0.3356, 0.5523], ["Si", 0.8339, 0.6696, 0.5534], ["Si", 0.8354, 0.1688, 0.5545], ["C", 0.1642, 0.6674, 0.54], ["C", 0.3325, 0.0019, 0.5399], ["C", 0.1668, 0.171, 0.5405], ["C", 0.3352, 0.5041, 0.5403], ["C", 0.502, 0.8376, 0.5392], ["C", 0.5005, 0.3353, 0.5399], ["C", 0.6691, 0.6709, 0.5403], ["C", 0.8342, 0.0027, 0.5406], ["C", 0.6697, 0.17, 0.5401], ["C", 0.8333, 0.503, 0.5403], ["C", 0.9999, 0.836, 0.5405], ["C", 0.0005, 0.3356, 0.5408], ["Si", 0.1657, 0.6665, 0.5019], ["Si", 0.3329, 0.0003, 0.502], ["Si", 0.1665, 0.1675, 0.5023], ["Si", 0.3334, 0.5002, 0.5021], ["Si", 0.5006, 0.8341, 0.5015], ["Si", 0.4999, 0.3335, 0.5021], ["Si", 0.6673, 0.6675, 0.5021], ["Si", 0.8335, 0.0006, 0.5024], ["Si", 0.6676, 0.1673, 0.5021], ["Si", 0.8333, 0.5006, 0.5021], ["Si", 0.9997, 0.8338, 0.5023], ["Si", 0.9999, 0.3334, 0.5024], ["C", 0.1667, 0.5, 0.4893], ["C", 0.3333, 0.8333, 0.4893], ["C", 0.1667, 1.0, 0.4893], ["C", 0.3333, 0.3333, 0.4893], ["C", 0.5, 0.6667, 0.4893], ["C", 0.5, 0.1667, 0.4893], ["C", 0.6667, 0.5, 0.4893], ["C", 0.8333, 0.8333, 0.4893], ["C", 0.6667, 1.0, 0.4893], ["C", 0.8333, 0.3333, 0.4893], ["C", 0.0, 0.6667, 0.4893], ["C", 0.0, 0.1667, 0.4893], ["Si", 0.1667, 0.5, 0.4511], ["Si", 0.3333, 0.8333, 0.4511], ["Si", 0.1667, 1.0, 0.4511], ["Si", 0.3333, 0.3333, 0.4511], ["Si", 0.5, 0.6667, 0.4511], ["Si", 0.5, 0.1667, 0.4511], ["Si", 0.6667, 0.5, 0.4511], ["Si", 0.8333, 0.8333, 0.4511], ["Si", 0.6667, 1.0, 0.4511], ["Si", 0.8333, 0.3333, 0.4511], ["Si", 0.0, 0.6667, 0.4511], ["Si", 0.0, 0.1667, 0.4511], ["C", 0.1667, 0.6667, 0.4384], ["C", 0.3333, 0.0, 0.4384], ["C", 0.1667, 0.1667, 0.4384], ["C", 0.3333, 0.5, 0.4384], ["C", 0.5, 0.8333, 0.4384], ["C", 0.5, 0.3333, 0.4384], ["C", 0.6667, 0.6667, 0.4384], ["C", 0.8333, 0.0, 0.4384], ["C", 0.6667, 0.1667, 0.4384], ["C", 0.8333, 0.5, 0.4384], ["C", 0.0, 0.8333, 0.4384], ["C", 0.0, 0.3333, 0.4384], ["Si", 0.1667, 0.6667, 0.4003], ["Si", 0.3333, 0.0, 0.4003], ["Si", 0.1667, 0.1667, 0.4003], ["Si", 0.3333, 0.5, 0.4003], ["Si", 0.5, 0.8333, 0.4003], ["Si", 0.5, 0.3333, 0.4003], ["Si", 0.6667, 0.6667, 0.4003], ["Si", 0.8333, 0.0, 0.4003], ["Si", 0.6667, 0.1667, 0.4003], ["Si", 0.8333, 0.5, 0.4003], ["Si", 0.0, 0.8333, 0.4003], ["Si", 0.0, 0.3333, 0.4003], ["C", 1.0, 0.5, 0.3878], ["C", 0.1667, 0.8333, 0.3878], ["C", 0.0, 0.0, 0.3878], ["C", 0.1667, 0.3333, 0.3878], ["C", 0.3333, 0.6667, 0.3878], ["C", 0.3333, 0.1667, 0.3878], ["C", 0.5, 0.5, 0.3878], ["C", 0.6667, 0.8333, 0.3878], ["C", 0.5, 1.0, 0.3878], ["C", 0.6667, 0.3333, 0.3878], ["C", 0.8333, 0.6667, 0.3878], ["C", 0.8333, 0.1667, 0.3878], ["Si", 1.0, 0.5, 0.3496], ["Si", 0.1667, 0.8333, 0.3496], ["Si", 0.0, 0.0, 0.3496], ["Si", 0.1667, 0.3333, 0.3496], ["Si", 0.3333, 0.6667, 0.3496], ["Si", 0.3333, 0.1667, 0.3496], ["Si", 0.5, 0.5, 0.3496], ["Si", 0.6667, 0.8333, 0.3496], ["Si", 0.5, 1.0, 0.3496], ["Si", 0.6667, 0.3333, 0.3496], ["Si", 0.8333, 0.6667, 0.3496], ["Si", 0.8333, 0.1667, 0.3496], ["C", 0.1667, 0.6667, 0.3369], ["C", 0.3333, 0.0, 0.3369], ["C", 0.1667, 0.1667, 0.3369], ["C", 0.3333, 0.5, 0.3369], ["C", 0.5, 0.8333, 0.3369], ["C", 0.5, 0.3333, 0.3369], ["C", 0.6667, 0.6667, 0.3369], ["C", 0.8333, 0.0, 0.3369], ["C", 0.6667, 0.1667, 0.3369], ["C", 0.8333, 0.5, 0.3369], ["C", 0.0, 0.8333, 0.3369], ["C", 0.0, 0.3333, 0.3369], ["H", 0.1667, 0.6667, 0.3153], ["H", 0.3333, 0.0, 0.3153], ["H", 0.1667, 0.1667, 0.3153], ["H", 0.3333, 0.5, 0.3153], ["H", 0.5, 0.8333, 0.3153], ["H", 0.5, 0.3333, 0.3153], ["H", 0.6667, 0.6667, 0.3153], ["H", 0.8333, 0.0, 0.3153], ["H", 0.6667, 0.1667, 0.3153], ["H", 0.8333, 0.5, 0.3153], ["H", 0.0, 0.8333, 0.3153], ["H", 0.0, 0.3333, 0.3153], ["Si", 0.9983, 0.5024, 0.9998], ["Si", 0.1686, 0.839, 0.9983], ["Si", 0.9993, 0.003, 0.9989], ["Si", 0.1644, 0.3366, 0.0008], ["Si", 0.3353, 0.6711, 0.9988], ["Si", 0.33, 0.17, 0.0001], ["Si", 0.4981, 0.5011, 0.0007], ["Si", 0.6674, 0.8358, 0.0], ["Si", 0.4996, 0.0048, 0.001], ["Si", 0.66, 0.3342, 0.9996], ["Si", 0.8319, 0.6697, 0.9989], ["Si", 0.8293, 0.1686, 0.9999], ["C", 0.1665, 0.6694, 0.0115], ["C", 0.3314, 0.0032, 0.0126], ["C", 0.1635, 0.169, 0.0129], ["C", 0.332, 0.5031, 0.0126], ["C", 0.5004, 0.8359, 0.0127], ["C", 0.497, 0.335, 0.0132], ["C", 0.6665, 0.6684, 0.0124], ["C", 0.8327, 0.0031, 0.0123], ["C", 0.6662, 0.171, 0.0131], ["C", 0.8311, 0.5023, 0.0119], ["C", 0.9994, 0.8356, 0.0116], ["C", 0.9971, 0.3357, 0.0126], ["Si", 0.1667, 0.6673, 0.0501], ["Si", 0.3325, 0.0003, 0.0506], ["Si", 0.166, 0.1668, 0.0507], ["Si", 0.3331, 0.5007, 0.0507], ["Si", 0.5, 0.8335, 0.0506], ["Si", 0.4995, 0.3334, 0.0509], ["Si", 0.667, 0.667, 0.0506], ["Si", 0.8333, 0.0006, 0.0505], ["Si", 0.6669, 0.1676, 0.0508], ["Si", 0.833, 0.5006, 0.0503], ["Si", 0.0, 0.8337, 0.0501], ["Si", 0.9993, 0.3337, 0.0507], ["C", 0.1667, 0.5, 0.0634], ["C", 0.3333, 0.8333, 0.0634], ["C", 0.1667, 1.0, 0.0634], ["C", 0.3333, 0.3333, 0.0634], ["C", 0.5, 0.6667, 0.0634], ["C", 0.5, 0.1667, 0.0634], ["C", 0.6667, 0.5, 0.0634], ["C", 0.8333, 0.8333, 0.0634], ["C", 0.6667, 1.0, 0.0634], ["C", 0.8333, 0.3333, 0.0634], ["C", 0.0, 0.6667, 0.0634], ["C", 0.0, 0.1667, 0.0634], ["Si", 0.1667, 0.5, 0.1016], ["Si", 0.3333, 0.8333, 0.1016], ["Si", 0.1667, 1.0, 0.1016], ["Si", 0.3333, 0.3333, 0.1016], ["Si", 0.5, 0.6667, 0.1016], ["Si", 0.5, 0.1667, 0.1016], ["Si", 0.6667, 0.5, 0.1016], ["Si", 0.8333, 0.8333, 0.1016], ["Si", 0.6667, 1.0, 0.1016], ["Si", 0.8333, 0.3333, 0.1016], ["Si", 0.0, 0.6667, 0.1016], ["Si", 0.0, 0.1667, 0.1016], ["C", 0.1667, 0.6667, 0.1143], ["C", 0.3333, 0.0, 0.1143], ["C", 0.1667, 0.1667, 0.1143], ["C", 0.3333, 0.5, 0.1143], ["C", 0.5, 0.8333, 0.1143], ["C", 0.5, 0.3333, 0.1143], ["C", 0.6667, 0.6667, 0.1143], ["C", 0.8333, 0.0, 0.1143], ["C", 0.6667, 0.1667, 0.1143], ["C", 0.8333, 0.5, 0.1143], ["C", 0.0, 0.8333, 0.1143], ["C", 0.0, 0.3333, 0.1143], ["Si", 0.1667, 0.6667, 0.1524], ["Si", 0.3333, 0.0, 0.1524], ["Si", 0.1667, 0.1667, 0.1524], ["Si", 0.3333, 0.5, 0.1524], ["Si", 0.5, 0.8333, 0.1524], ["Si", 0.5, 0.3333, 0.1524], ["Si", 0.6667, 0.6667, 0.1524], ["Si", 0.8333, 0.0, 0.1524], ["Si", 0.6667, 0.1667, 0.1524], ["Si", 0.8333, 0.5, 0.1524], ["Si", 0.0, 0.8333, 0.1524], ["Si", 0.0, 0.3333, 0.1524], ["C", 1.0, 0.5, 0.1649], ["C", 0.1667, 0.8333, 0.1649], ["C", 0.0, 0.0, 0.1649], ["C", 0.1667, 0.3333, 0.1649], ["C", 0.3333, 0.6667, 0.1649], ["C", 0.3333, 0.1667, 0.1649], ["C", 0.5, 0.5, 0.1649], ["C", 0.6667, 0.8333, 0.1649], ["C", 0.5, 1.0, 0.1649], ["C", 0.6667, 0.3333, 0.1649], ["C", 0.8333, 0.6667, 0.1649], ["C", 0.8333, 0.1667, 0.1649], ["Si", 1.0, 0.5, 0.2031], ["Si", 0.1667, 0.8333, 0.2031], ["Si", 0.0, 0.0, 0.2031], ["Si", 0.1667, 0.3333, 0.2031], ["Si", 0.3333, 0.6667, 0.2031], ["Si", 0.3333, 0.1667, 0.2031], ["Si", 0.5, 0.5, 0.2031], ["Si", 0.6667, 0.8333, 0.2031], ["Si", 0.5, 1.0, 0.2031], ["Si", 0.6667, 0.3333, 0.2031], ["Si", 0.8333, 0.6667, 0.2031], ["Si", 0.8333, 0.1667, 0.2031], ["C", 0.1667, 0.6667, 0.2158], ["C", 0.3333, 0.0, 0.2158], ["C", 0.1667, 0.1667, 0.2158], ["C", 0.3333, 0.5, 0.2158], ["C", 0.5, 0.8333, 0.2158], ["C", 0.5, 0.3333, 0.2158], ["C", 0.6667, 0.6667, 0.2158], ["C", 0.8333, 0.0, 0.2158], ["C", 0.6667, 0.1667, 0.2158], ["C", 0.8333, 0.5, 0.2158], ["C", 0.0, 0.8333, 0.2158], ["C", 0.0, 0.3333, 0.2158], ["H", 0.1667, 0.6667, 0.2374], ["H", 0.3333, 0.0, 0.2374], ["H", 0.1667, 0.1667, 0.2374], ["H", 0.3333, 0.5, 0.2374], ["H", 0.5, 0.8333, 0.2374], ["H", 0.5, 0.3333, 0.2374], ["H", 0.6667, 0.6667, 0.2374], ["H", 0.8333, 0.0, 0.2374], ["H", 0.6667, 0.1667, 0.2374], ["H", 0.8333, 0.5, 0.2374], ["H", 0.0, 0.8333, 0.2374], ["H", 0.0, 0.3333, 0.2374], ["O", 0.8539, 0.6652, 0.7003], ["O", 0.5304, 0.4842, 0.6911], ["Ba", 0.3259, 0.2939, 0.6311], ["O", 0.6686, 0.0256, 0.7976], ["Zn", 0.5135, 0.8561, 0.9517], ["Ba", 0.4647, 0.4685, 0.8766], ["Zn", 0.6118, 0.131, 0.8218], ["O", 0.8329, 0.1773, 0.9664], ["O", 0.1922, 0.2207, 0.6749], ["O", 0.504, 0.0074, 0.5844], ["Zn", 0.7402, 0.9608, 0.7176], ["Zn", 0.3584, 0.1356, 0.7863], ["O", 0.4519, 0.1452, 0.6384], ["Zn", 0.8109, 0.3375, 0.9504], ["Zn", 0.4411, 0.4825, 0.7622], ["O", 0.8607, 0.8582, 0.7996], ["Zn", 0.6881, 0.6329, 0.7208], ["Zn", 0.3137, 0.556, 0.8074], ["O", 0.9284, 0.0673, 0.7062], ["Zn", 0.3315, 0.3387, 0.9491], ["O", 0.6839, 0.3264, 0.6999], ["Zn", 0.5106, 0.8593, 0.6055], ["Zn", 0.5112, 0.8234, 0.7953], ["O", 0.7276, 0.4854, 0.8688], ["Zn", 0.8541, 0.496, 0.8967], ["Zn", 0.8253, 0.3025, 0.722], ["O", 0.3573, 0.6589, 0.8854], ["O", 0.5105, 0.6397, 0.7924], ["O", 0.8298, 0.6728, 0.965], ["Zn", 0.0069, 0.6789, 0.9503], ["Ba", 0.034, 0.5934, 0.6718], ["Zn", 0.1583, 0.6724, 0.6056], ["Zn", 0.0163, 0.3444, 0.6111], ["O", 0.3392, 0.1481, 0.72], ["Zn", 0.8675, 0.0286, 0.611], ["Zn", 0.271, 0.8752, 0.8147], ["O", 0.4332, 0.8743, 0.7631], ["Zn", 0.6961, 0.4003, 0.7766], ["Ba", 0.1273, 0.1705, 0.7438], ["O", 0.2963, 0.367, 0.914], ["Zn", 0.8104, 0.4936, 0.6071], ["O", 0.1771, 0.3544, 0.587], ["Ba", 0.4392, 0.1162, 0.9299], ["O", 0.9868, 0.4964, 0.5868], ["Zn", 0.0476, 0.9348, 0.8179], ["O", 0.1698, 0.5309, 0.7818], ["O", 0.5681, 0.9551, 0.916], ["Zn", 0.3141, 0.9455, 0.6368], ["O", 0.1622, 0.3413, 0.9675], ["O", 0.8316, 0.6658, 0.5871], ["O", 0.4192, 0.0882, 0.8214], ["O", 0.668, 0.8304, 0.9668], ["O", 0.3093, 0.6512, 0.6876], ["Zn", 0.0198, 0.2316, 0.6781], ["O", 0.3157, 0.4486, 0.7297], ["Zn", 0.361, 0.6645, 0.6502], ["Zn", 0.2654, 0.6976, 0.7618], ["Ba", 0.9628, 0.692, 0.7565], ["O", 0.6595, 0.8405, 0.5861], ["Zn", 0.1961, 0.2724, 0.8124], ["O", 0.3352, 0.1709, 0.5855], ["Zn", 0.3504, 0.308, 0.6986], ["O", 0.0329, 0.5412, 0.8599], ["Ba", 0.9701, 0.9116, 0.6727], ["O", 0.1662, 0.5401, 0.6307], ["O", 0.1477, 0.8746, 0.8476], ["O", 0.944, 0.1378, 0.9121], ["O", 0.6587, 0.7071, 0.9107], ["O", 0.6518, 0.5438, 0.7567], ["O", 0.6714, 0.0913, 0.7261], ["Zn", 0.7008, 0.659, 0.7961], ["O", 0.6125, 0.7652, 0.719], ["O", 0.1688, 0.8408, 0.9654], ["Zn", 0.4517, 0.6081, 0.7002], ["O", 0.1565, 0.8261, 0.5858], ["O", 0.347, 0.6794, 0.9658], ["O", 0.7621, 0.2625, 0.8442], ["O", 0.3246, 0.2999, 0.783], ["O", 0.3258, 0.1779, 0.9675], ["Ba", 0.1921, 0.5264, 0.9266], ["Zn", 0.8469, 0.4868, 0.8378], ["Zn", 0.0004, 0.8441, 0.6081], ["O", 0.1315, 0.118, 0.8387], ["Zn", 0.6614, 0.6882, 0.6117], ["O", 0.7751, 0.3029, 0.9114], ["O", 0.4343, 0.193, 0.879], ["O", 0.1147, 0.8293, 0.6399], ["Zn", 0.6442, 0.6525, 0.9478], ["O", 0.1753, 0.9373, 0.7878], ["Zn", 0.537, 0.7807, 0.9001], ["Ba", 0.6916, 0.1828, 0.6565], ["O", 0.0019, 0.371, 0.7011], ["O", 0.0043, 0.2138, 0.7932], ["Zn", 0.6274, 0.2696, 0.8697], ["Zn", 0.6054, 0.0697, 0.7627], ["Zn", 0.5006, 0.1695, 0.6009], ["O", 0.0063, 0.6783, 0.9103], ["Zn", 0.2925, 0.0929, 0.8523], ["O", 0.5092, 0.5123, 0.5855], ["Zn", 0.9835, 0.3657, 0.7788], ["Zn", 0.3467, 0.5339, 0.601], ["Zn", 0.847, 0.0254, 0.798], ["O", 0.7927, 0.5422, 0.8048], ["O", 0.5427, 0.2129, 0.766], ["O", 0.475, 0.5966, 0.6323], ["Zn", 0.0034, 0.1764, 0.9496], ["O", 0.2474, 0.437, 0.839], ["O", 0.9918, 0.5011, 0.9658], ["O", 0.4486, 0.8724, 0.6408], ["O", 0.848, 0.1718, 0.5874], ["Zn", 0.5399, 0.2588, 0.727], ["O", 0.4959, 0.4992, 0.9677], ["O", 0.1586, 0.682, 0.7297], ["Zn", 0.0821, 0.7324, 0.8737], ["O", 0.3382, 0.6926, 0.5842], ["O", 0.6489, 0.3295, 0.9669], ["O", 0.8602, 0.3992, 0.7574], ["Zn", 0.2482, 0.6224, 0.8534], ["O", 0.5035, 0.0092, 0.9686], ["O", 0.9978, 0.0095, 0.9661], ["O", 0.8329, 0.8482, 0.6293], ["O", 0.9377, 0.1947, 0.6402], ["O", 0.0047, 0.0037, 0.5864], ["O", 0.6679, 0.3349, 0.5854], ["Ba", 0.0013, 0.2612, 0.8627], ["Zn", 0.1799, 0.5147, 0.7181], ["Zn", 0.7047, 0.4915, 0.6775], ["O", 0.3501, 0.7545, 0.8226], ["Ba", 0.9292, 0.8884, 0.9201], ["O", 0.7875, 0.4607, 0.6447], ["Zn", 0.7575, 0.1101, 0.9167], ["Ba", 0.3863, 0.9104, 0.7112]]}, "structure_after_r2scan": {"lattice_angstrom": [[9.228, 5.328, 0.0], [-9.228, 5.328, 0.0], [0.0, 0.0, 49.583]], "sites_fractional": [["Si", 0.998, 0.4983, 0.5531], ["Si", 0.1666, 0.8332, 0.553], ["Si", 0.0035, 0.0021, 0.5535], ["Si", 0.169, 0.3358, 0.5529], ["Si", 0.3347, 0.6703, 0.5514], ["Si", 0.3326, 0.1674, 0.5522], ["Si", 0.5032, 0.501, 0.5525], ["Si", 0.6674, 0.8349, 0.5529], ["Si", 0.5008, 0.002, 0.5521], ["Si", 0.6662, 0.3328, 0.5524], ["Si", 0.8331, 0.6659, 0.5532], ["Si", 0.835, 0.1665, 0.5545], ["C", 0.1652, 0.6656, 0.5403], ["C", 0.3329, 0.9996, 0.54], ["C", 0.1668, 0.1687, 0.5401], ["C", 0.3352, 0.5021, 0.5401], ["C", 0.5019, 0.8357, 0.5398], ["C", 0.5008, 0.3337, 0.5397], ["C", 0.6691, 0.6691, 0.5403], ["C", 0.835, 0.0009, 0.541], ["C", 0.6692, 0.1675, 0.5404], ["C", 0.8333, 0.5002, 0.5404], ["C", 0.0001, 0.8336, 0.5407], ["C", 0.0002, 0.3334, 0.5409], ["Si", 0.166, 0.6662, 0.502], ["Si", 0.333, 0.9997, 0.502], ["Si", 0.1664, 0.167, 0.5021], ["Si", 0.3335, 0.5, 0.502], ["Si", 0.5006, 0.8339, 0.5018], ["Si", 0.5001, 0.3333, 0.5019], ["Si", 0.6674, 0.6673, 0.5021], ["Si", 0.8336, 0.0003, 0.5025], ["Si", 0.6674, 0.1668, 0.5022], ["Si", 0.8333, 0.5, 0.5021], ["Si", 0.9998, 0.8334, 0.5023], ["Si", 0.9997, 0.333, 0.5024], ["C", 0.1667, 0.5, 0.4893], ["C", 0.3333, 0.8333, 0.4893], ["C", 0.1667, 1.0, 0.4893], ["C", 0.3333, 0.3333, 0.4893], ["C", 0.5, 0.6667, 0.4893], ["C", 0.5, 0.1667, 0.4893], ["C", 0.6667, 0.5, 0.4893], ["C", 0.8333, 0.8333, 0.4893], ["C", 0.6667, 1.0, 0.4893], ["C", 0.8333, 0.3333, 0.4893], ["C", 0.0, 0.6667, 0.4893], ["C", 0.0, 0.1667, 0.4893], ["Si", 0.1667, 0.5, 0.4511], ["Si", 0.3333, 0.8333, 0.4511], ["Si", 0.1667, 1.0, 0.4511], ["Si", 0.3333, 0.3333, 0.4511], ["Si", 0.5, 0.6667, 0.4511], ["Si", 0.5, 0.1667, 0.4511], ["Si", 0.6667, 0.5, 0.4511], ["Si", 0.8333, 0.8333, 0.4511], ["Si", 0.6667, 1.0, 0.4511], ["Si", 0.8333, 0.3333, 0.4511], ["Si", 0.0, 0.6667, 0.4511], ["Si", 0.0, 0.1667, 0.4511], ["C", 0.1667, 0.6667, 0.4384], ["C", 0.3333, 0.0, 0.4384], ["C", 0.1667, 0.1667, 0.4384], ["C", 0.3333, 0.5, 0.4384], ["C", 0.5, 0.8333, 0.4384], ["C", 0.5, 0.3333, 0.4384], ["C", 0.6667, 0.6667, 0.4384], ["C", 0.8333, 0.0, 0.4384], ["C", 0.6667, 0.1667, 0.4384], ["C", 0.8333, 0.5, 0.4384], ["C", 0.0, 0.8333, 0.4384], ["C", 0.0, 0.3333, 0.4384], ["Si", 0.1667, 0.6667, 0.4003], ["Si", 0.3333, 0.0, 0.4003], ["Si", 0.1667, 0.1667, 0.4003], ["Si", 0.3333, 0.5, 0.4003], ["Si", 0.5, 0.8333, 0.4003], ["Si", 0.5, 0.3333, 0.4003], ["Si", 0.6667, 0.6667, 0.4003], ["Si", 0.8333, 0.0, 0.4003], ["Si", 0.6667, 0.1667, 0.4003], ["Si", 0.8333, 0.5, 0.4003], ["Si", 0.0, 0.8333, 0.4003], ["Si", 0.0, 0.3333, 0.4003], ["C", 1.0, 0.5, 0.3878], ["C", 0.1667, 0.8333, 0.3878], ["C", 0.0, 0.0, 0.3878], ["C", 0.1667, 0.3333, 0.3878], ["C", 0.3333, 0.6667, 0.3878], ["C", 0.3333, 0.1667, 0.3878], ["C", 0.5, 0.5, 0.3878], ["C", 0.6667, 0.8333, 0.3878], ["C", 0.5, 1.0, 0.3878], ["C", 0.6667, 0.3333, 0.3878], ["C", 0.8333, 0.6667, 0.3878], ["C", 0.8333, 0.1667, 0.3878], ["Si", 1.0, 0.5, 0.3496], ["Si", 0.1667, 0.8333, 0.3496], ["Si", 0.0, 0.0, 0.3496], ["Si", 0.1667, 0.3333, 0.3496], ["Si", 0.3333, 0.6667, 0.3496], ["Si", 0.3333, 0.1667, 0.3496], ["Si", 0.5, 0.5, 0.3496], ["Si", 0.6667, 0.8333, 0.3496], ["Si", 0.5, 1.0, 0.3496], ["Si", 0.6667, 0.3333, 0.3496], ["Si", 0.8333, 0.6667, 0.3496], ["Si", 0.8333, 0.1667, 0.3496], ["C", 0.1667, 0.6667, 0.3369], ["C", 0.3333, 0.0, 0.3369], ["C", 0.1667, 0.1667, 0.3369], ["C", 0.3333, 0.5, 0.3369], ["C", 0.5, 0.8333, 0.3369], ["C", 0.5, 0.3333, 0.3369], ["C", 0.6667, 0.6667, 0.3369], ["C", 0.8333, 0.0, 0.3369], ["C", 0.6667, 0.1667, 0.3369], ["C", 0.8333, 0.5, 0.3369], ["C", 0.0, 0.8333, 0.3369], ["C", 0.0, 0.3333, 0.3369], ["H", 0.1667, 0.6667, 0.3153], ["H", 0.3333, 0.0, 0.3153], ["H", 0.1667, 0.1667, 0.3153], ["H", 0.3333, 0.5, 0.3153], ["H", 0.5, 0.8333, 0.3153], ["H", 0.5, 0.3333, 0.3153], ["H", 0.6667, 0.6667, 0.3153], ["H", 0.8333, 0.0, 0.3153], ["H", 0.6667, 0.1667, 0.3153], ["H", 0.8333, 0.5, 0.3153], ["H", 0.0, 0.8333, 0.3153], ["H", 0.0, 0.3333, 0.3153], ["Si", 0.9973, 0.4973, 0.0001], ["Si", 0.1683, 0.8363, 0.9986], ["Si", 0.9999, 0.9997, 0.9995], ["Si", 0.1647, 0.3331, 0.0008], ["Si", 0.3333, 0.6674, 0.9991], ["Si", 0.3311, 0.1669, 0.0003], ["Si", 0.4957, 0.4972, 0.0007], ["Si", 0.6677, 0.8323, 1.0], ["Si", 0.5009, 0.0028, 0.0006], ["Si", 0.6598, 0.3332, 0.9998], ["Si", 0.8326, 0.6666, 0.9995], ["Si", 0.8291, 0.1647, 0.0001], ["C", 0.1653, 0.6664, 0.0115], ["C", 0.3324, 0.0003, 0.0124], ["C", 0.1645, 0.1663, 0.0129], ["C", 0.331, 0.5005, 0.0127], ["C", 0.5004, 0.8334, 0.0124], ["C", 0.4964, 0.3328, 0.0134], ["C", 0.6657, 0.6648, 0.0122], ["C", 0.8325, 0.9997, 0.0123], ["C", 0.6663, 0.169, 0.0129], ["C", 0.8317, 0.4998, 0.0121], ["C", 0.9998, 0.833, 0.0119], ["C", 0.9972, 0.3318, 0.0125], ["Si", 0.1664, 0.6667, 0.0502], ["Si", 0.3328, 0.9998, 0.0506], ["Si", 0.1662, 0.1664, 0.0508], ["Si", 0.3328, 0.5001, 0.0508], ["Si", 0.5, 0.8331, 0.0505], ["Si", 0.4993, 0.333, 0.051], ["Si", 0.6667, 0.6662, 0.0506], ["Si", 0.8331, 0.0, 0.0506], ["Si", 0.6668, 0.1672, 0.0508], ["Si", 0.833, 0.5, 0.0505], ["Si", 0.0001, 0.8332, 0.0503], ["Si", 0.9993, 0.333, 0.0508], ["C", 0.1667, 0.5, 0.0634], ["C", 0.3333, 0.8333, 0.0634], ["C", 0.1667, 1.0, 0.0634], ["C", 0.3333, 0.3333, 0.0634], ["C", 0.5, 0.6667, 0.0634], ["C", 0.5, 0.1667, 0.0634], ["C", 0.6667, 0.5, 0.0634], ["C", 0.8333, 0.8333, 0.0634], ["C", 0.6667, 1.0, 0.0634], ["C", 0.8333, 0.3333, 0.0634], ["C", 0.0, 0.6667, 0.0634], ["C", 0.0, 0.1667, 0.0634], ["Si", 0.1667, 0.5, 0.1016], ["Si", 0.3333, 0.8333, 0.1016], ["Si", 0.1667, 1.0, 0.1016], ["Si", 0.3333, 0.3333, 0.1016], ["Si", 0.5, 0.6667, 0.1016], ["Si", 0.5, 0.1667, 0.1016], ["Si", 0.6667, 0.5, 0.1016], ["Si", 0.8333, 0.8333, 0.1016], ["Si", 0.6667, 1.0, 0.1016], ["Si", 0.8333, 0.3333, 0.1016], ["Si", 0.0, 0.6667, 0.1016], ["Si", 0.0, 0.1667, 0.1016], ["C", 0.1667, 0.6667, 0.1143], ["C", 0.3333, 0.0, 0.1143], ["C", 0.1667, 0.1667, 0.1143], ["C", 0.3333, 0.5, 0.1143], ["C", 0.5, 0.8333, 0.1143], ["C", 0.5, 0.3333, 0.1143], ["C", 0.6667, 0.6667, 0.1143], ["C", 0.8333, 0.0, 0.1143], ["C", 0.6667, 0.1667, 0.1143], ["C", 0.8333, 0.5, 0.1143], ["C", 0.0, 0.8333, 0.1143], ["C", 0.0, 0.3333, 0.1143], ["Si", 0.1667, 0.6667, 0.1524], ["Si", 0.3333, 0.0, 0.1524], ["Si", 0.1667, 0.1667, 0.1524], ["Si", 0.3333, 0.5, 0.1524], ["Si", 0.5, 0.8333, 0.1524], ["Si", 0.5, 0.3333, 0.1524], ["Si", 0.6667, 0.6667, 0.1524], ["Si", 0.8333, 0.0, 0.1524], ["Si", 0.6667, 0.1667, 0.1524], ["Si", 0.8333, 0.5, 0.1524], ["Si", 0.0, 0.8333, 0.1524], ["Si", 0.0, 0.3333, 0.1524], ["C", 1.0, 0.5, 0.1649], ["C", 0.1667, 0.8333, 0.1649], ["C", 0.0, 0.0, 0.1649], ["C", 0.1667, 0.3333, 0.1649], ["C", 0.3333, 0.6667, 0.1649], ["C", 0.3333, 0.1667, 0.1649], ["C", 0.5, 0.5, 0.1649], ["C", 0.6667, 0.8333, 0.1649], ["C", 0.5, 1.0, 0.1649], ["C", 0.6667, 0.3333, 0.1649], ["C", 0.8333, 0.6667, 0.1649], ["C", 0.8333, 0.1667, 0.1649], ["Si", 1.0, 0.5, 0.2031], ["Si", 0.1667, 0.8333, 0.2031], ["Si", 0.0, 0.0, 0.2031], ["Si", 0.1667, 0.3333, 0.2031], ["Si", 0.3333, 0.6667, 0.2031], ["Si", 0.3333, 0.1667, 0.2031], ["Si", 0.5, 0.5, 0.2031], ["Si", 0.6667, 0.8333, 0.2031], ["Si", 0.5, 1.0, 0.2031], ["Si", 0.6667, 0.3333, 0.2031], ["Si", 0.8333, 0.6667, 0.2031], ["Si", 0.8333, 0.1667, 0.2031], ["C", 0.1667, 0.6667, 0.2158], ["C", 0.3333, 0.0, 0.2158], ["C", 0.1667, 0.1667, 0.2158], ["C", 0.3333, 0.5, 0.2158], ["C", 0.5, 0.8333, 0.2158], ["C", 0.5, 0.3333, 0.2158], ["C", 0.6667, 0.6667, 0.2158], ["C", 0.8333, 0.0, 0.2158], ["C", 0.6667, 0.1667, 0.2158], ["C", 0.8333, 0.5, 0.2158], ["C", 0.0, 0.8333, 0.2158], ["C", 0.0, 0.3333, 0.2158], ["H", 0.1667, 0.6667, 0.2374], ["H", 0.3333, 0.0, 0.2374], ["H", 0.1667, 0.1667, 0.2374], ["H", 0.3333, 0.5, 0.2374], ["H", 0.5, 0.8333, 0.2374], ["H", 0.5, 0.3333, 0.2374], ["H", 0.6667, 0.6667, 0.2374], ["H", 0.8333, 0.0, 0.2374], ["H", 0.6667, 0.1667, 0.2374], ["H", 0.8333, 0.5, 0.2374], ["H", 0.0, 0.8333, 0.2374], ["H", 0.0, 0.3333, 0.2374], ["O", 0.8668, 0.6142, 0.7021], ["O", 0.5428, 0.438, 0.6936], ["Ba", 0.2525, 0.2327, 0.6272], ["O", 0.6861, 0.9871, 0.801], ["Zn", 0.511, 0.844, 0.9525], ["Ba", 0.4682, 0.4364, 0.8785], ["Zn", 0.6258, 0.0922, 0.8256], ["O", 0.8318, 0.169, 0.9662], ["O", 0.1925, 0.1755, 0.6773], ["O", 0.5033, 0.0055, 0.5854], ["Zn", 0.7484, 0.9219, 0.7192], ["Zn", 0.369, 0.0938, 0.7869], ["O", 0.4387, 0.1348, 0.6388], ["Zn", 0.8007, 0.3238, 0.9517], ["Zn", 0.4573, 0.4463, 0.7648], ["O", 0.8719, 0.8134, 0.8014], ["Zn", 0.7014, 0.583, 0.7228], ["Zn", 0.3239, 0.5166, 0.8088], ["O", 0.9336, 0.0285, 0.7054], ["Zn", 0.3313, 0.3259, 0.9486], ["O", 0.696, 0.276, 0.6983], ["Zn", 0.5044, 0.8495, 0.6046], ["Zn", 0.5337, 0.7822, 0.7979], ["O", 0.7322, 0.4533, 0.8699], ["Zn", 0.8545, 0.4812, 0.8993], ["Zn", 0.8388, 0.2604, 0.7217], ["O", 0.36, 0.6296, 0.8865], ["O", 0.5254, 0.5951, 0.7963], ["O", 0.8335, 0.6692, 0.9654], ["Zn", 0.0087, 0.6671, 0.9519], ["Ba", 0.046, 0.5539, 0.6718], ["Zn", 0.1595, 0.6662, 0.6067], ["Zn", 0.015, 0.3368, 0.6093], ["O", 0.3602, 0.1047, 0.7174], ["Zn", 0.8633, 0.0134, 0.6093], ["Zn", 0.2892, 0.836, 0.8163], ["O", 0.4616, 0.8248, 0.7642], ["Zn", 0.708, 0.356, 0.7773], ["Ba", 0.1561, 0.1553, 0.7384], ["O", 0.2753, 0.3293, 0.9131], ["Zn", 0.8128, 0.4863, 0.6068], ["O", 0.1765, 0.3484, 0.5864], ["Ba", 0.3844, 0.0525, 0.9308], ["O", 0.9899, 0.4939, 0.5871], ["Zn", 0.0622, 0.893, 0.8185], ["O", 0.1745, 0.4996, 0.7851], ["O", 0.5592, 0.9307, 0.9158], ["Zn", 0.312, 0.9333, 0.6378], ["O", 0.163, 0.3341, 0.9674], ["O", 0.8302, 0.6583, 0.5871], ["O", 0.434, 0.0503, 0.8222], ["O", 0.6695, 0.8237, 0.9665], ["O", 0.3275, 0.6181, 0.6884], ["Zn", 0.0196, 0.1914, 0.678], ["O", 0.3361, 0.4411, 0.7346], ["Zn", 0.3763, 0.6542, 0.6508], ["Zn", 0.285, 0.6562, 0.7627], ["Ba", 0.9824, 0.6529, 0.7591], ["O", 0.663, 0.8384, 0.5867], ["Zn", 0.2033, 0.2306, 0.8121], ["O", 0.3319, 0.1663, 0.5847], ["Zn", 0.3764, 0.2513, 0.6915], ["O", 0.0425, 0.5052, 0.8615], ["Ba", 0.9441, 0.8491, 0.6734], ["O", 0.1787, 0.5277, 0.63], ["O", 0.1639, 0.8382, 0.8483], ["O", 0.9313, 0.112, 0.9136], ["O", 0.6599, 0.6832, 0.9113], ["O", 0.6665, 0.5046, 0.7591], ["O", 0.6863, 0.0537, 0.7294], ["Zn", 0.715, 0.6109, 0.7987], ["O", 0.6408, 0.724, 0.7161], ["O", 0.1688, 0.8383, 0.9652], ["Zn", 0.4629, 0.5637, 0.7015], ["O", 0.1572, 0.8219, 0.5861], ["O", 0.3406, 0.6734, 0.9659], ["O", 0.7683, 0.2189, 0.8494], ["O", 0.3351, 0.2567, 0.7832], ["O", 0.328, 0.1695, 0.9676], ["Ba", 0.1908, 0.5112, 0.9275], ["Zn", 0.8515, 0.4382, 0.8406], ["Zn", 0.9996, 0.832, 0.607], ["O", 0.1404, 0.0774, 0.8385], ["Zn", 0.6602, 0.6747, 0.6106], ["O", 0.7683, 0.2834, 0.9125], ["O", 0.4383, 0.1608, 0.8806], ["O", 0.1144, 0.796, 0.6397], ["Zn", 0.6461, 0.6407, 0.9493], ["O", 0.1916, 0.8918, 0.7888], ["Zn", 0.5399, 0.7587, 0.9007], ["Ba", 0.6896, 0.1546, 0.6504], ["O", 0.0215, 0.3355, 0.7031], ["O", 0.0195, 0.1711, 0.7899], ["Zn", 0.6386, 0.2366, 0.8761], ["Zn", 0.6186, 0.0274, 0.766], ["Zn", 0.4944, 0.1697, 0.6012], ["O", 0.014, 0.6611, 0.9111], ["Zn", 0.3063, 0.0585, 0.8526], ["O", 0.5086, 0.5085, 0.5851], ["Zn", 0.9982, 0.3271, 0.7782], ["Zn", 0.3489, 0.5232, 0.6026], ["Zn", 0.8657, 0.9851, 0.7978], ["O", 0.8025, 0.491, 0.8066], ["O", 0.5533, 0.1697, 0.7663], ["O", 0.484, 0.5815, 0.6334], ["Zn", 0.0036, 0.1669, 0.9503], ["O", 0.256, 0.3946, 0.8398], ["O", 0.9895, 0.4898, 0.9659], ["O", 0.4525, 0.8626, 0.6417], ["O", 0.8463, 0.167, 0.588], ["Zn", 0.5589, 0.2125, 0.727], ["O", 0.4875, 0.4929, 0.9675], ["O", 0.1779, 0.6536, 0.7313], ["Zn", 0.088, 0.696, 0.8743], ["O", 0.3379, 0.6829, 0.5849], ["O", 0.6486, 0.3337, 0.9672], ["O", 0.8715, 0.3585, 0.7574], ["Zn", 0.2545, 0.5826, 0.854], ["O", 0.5091, 0.0062, 0.968], ["O", 0.0002, 0.0023, 0.9666], ["O", 0.837, 0.8372, 0.6285], ["O", 0.9537, 0.1834, 0.6396], ["O", 0.0115, 0.0031, 0.5867], ["O", 0.666, 0.3297, 0.5857], ["Ba", 0.0174, 0.2274, 0.8666], ["Zn", 0.1957, 0.4872, 0.7189], ["Zn", 0.7164, 0.4494, 0.6781], ["O", 0.3691, 0.7171, 0.8243], ["Ba", 0.925, 0.8706, 0.9226], ["O", 0.8007, 0.4387, 0.6441], ["Zn", 0.7469, 0.0895, 0.92], ["Ba", 0.4068, 0.8718, 0.7116]]}, "definitions": "The barrier for holes is the channel's valence edge less the insulator's, and that for electrons is the insulator's conduction edge less the channel's. By our own rule, the glass's valence edge passes over one filled level for every 20 anions, which in oxides usually puts it 0.2 to 0.7 eV under the highest, and with nitrogen can put it further. Its conduction edge passes over up to as many empty levels that are spread over fewer than ten atoms.", "run_times": ["r²SCAN and HSE06 on the channel's crystal (8 atoms): 8 s on 16 vCPUs (Intel Xeon).", "melt, quench and vibrations of the glass with PET-MAD, 6 runs (130 atoms): 1,523 to 2,144 s each on 4 vCPUs (AMD EPYC, Intel Xeon).", "r²SCAN relaxation of the glass in the DFT code, 6 runs (130 atoms): 283 to 1,526 s each on 16 vCPUs (Intel Xeon).", "levels of the glass in the DFT code, once with HSE06 and twice with dielectric-dependent PBE0, 6 runs (130 atoms): 725 to 3,055 s each on 16 vCPUs (Intel Xeon).", "melt and quench of the insulator on the channel with PET-MAD, 10 runs (300 atoms): 898 to 1,646 s each on 16 vCPUs (AMD EPYC, Intel Xeon).", "r²SCAN relaxation of the stack in the DFT code, 10 runs (396 atoms): 366 to 791 s each on 16 vCPUs (AMD EPYC, Intel Xeon)."]}